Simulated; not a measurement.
{"formula": "Li2SrGeTe4", "space_group": "I-42m", "property": "band gap", "method": {"name": "HSE06, without phonons or spin–orbit coupling, but for the values that name the coupling", "program": "dft", "known_error": "In our tests on 27 semiconductors to which it gave under 1 eV, HSE06 missed the measured gap by 0.2 eV on average."}, "notes": ["The change that spin–orbit coupling makes to the gap is from HSE06 made self-consistent with it.", "Coordinates of k are in the reciprocal axes of the conventional cell.", "The remaining notes are on the crystal's structure and ground state.", "The ground state's two gaps alone don't show whether spin–orbit coupling has inverted the bands."], "values": {"band_gap_eV": 0.74, "gap_type": "direct", "valence_top_at": "zone-boundary point k = (0, 0, 1)", "conduction_bottom_at": "zone-boundary point k = (0, 0, 1)", "least_direct_gap_eV": 0.74, "band_gap_with_spin_orbit_eV": 0.74, "least_direct_gap_with_spin_orbit_eV": 0.74}, "structure": {"cell": {"a": 7.505, "c": 8.551}, "sites": [["Li", "4d", 0, 0.5, 0.25], ["Sr", "2a", 0, 0, 0], ["Ge", "2b", 0, 0, 0.5], ["Te", "8i", 0.2007, 0.2007, 0.3294]], "relaxed_in": "r²SCAN+rVV10", "starting_structure": "a calculated one, made by putting other elements into a structure from the Materials Project or the Crystallography Open Database and relaxing it with the learned potential PET-OMat"}, "ground_state": {"method": "r²SCAN+rVV10", "program": "dft", "energy_above_hull_meV_per_atom": 6, "band_gap_eV": 0.32, "band_gap_with_spin_orbit_eV": 0.36, "magnetic_order": "none"}, "run_times": {"this_property": ["HSE06 single point (8 atoms, 4×4×4 k-mesh): 20 s on 16 vCPUs (Intel Xeon).", "HSE06 single point with band energies (8 atoms, 75 k-points, bands at 1 k-point): 15 s on 16 vCPUs (Intel Xeon).", "HSE06+SOC single point with band energies (8 atoms, 75 k-points, bands at 1 k-point): 54 s on 32 vCPUs (AMD EPYC).", "Together these used 38 vCPU-minutes."]}}